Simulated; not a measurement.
{"formula": "La2Au4AlGe3", "space_group": "P-4m2", "property": "relaxed structure and formation energy", "method": {"name": "r²SCAN", "program": "our DFT code", "known_error": "On alloys and other crystals with few anions or none in our tests, it missed measured formation enthalpies by 0.05 eV per atom and volumes by 1.5% on average. Its competing phases and elements may have used any of our builds. Put on one zero, their energies agreed within 0.13 meV per atom in nine of ten, but about one magnetic run in fifty ended in another state."}, "notes": ["A learned potential took the relaxation's first steps, and DFT finished it. No distortion of lower symmetry was looked for, except any that an order of spins or orbitals brings, so the crystal may be unstable against one.", "The values with spin–orbit coupling rest on a further run, with no atom moved. All the others leave it out. In our tests on six compounds, our DFT code and VASP differed by 0.01 eV per atom on average in the coupling's effect on the formation energy.", "The hull is built from a list of measured and predicted phases of these elements, in the same method. Most of those were relaxed by a learned potential and then loosely by DFT, which in a few left the potential's cell as it was.", "In our tests the cohesive energies of 22 transition metals missed by 0.4 eV per atom on average, and a compound carries its elements' errors in proportion.", "The states at the Fermi level are averaged over about 0.1 eV.", "A label such as Au1 counts that element's sites, in the structure's order.", "The formation energy is relative to double hcp La, fcc Au, fcc Al and diamond Ge.", "Our list of phases has no other structure of this formula, so none was compared."], "values": {"formation_energy_eV_per_atom": -0.707, "energy_above_hull_meV_per_atom": 8, "cohesive_energy_eV_per_atom": 4.39, "band_gap_eV": 0.0, "states_at_fermi_level_per_eV_per_atom": 0.33, "unenhanced_sommerfeld_coefficient_mJ_per_K2_per_mol_of_atoms": 0.78, "density_g_per_cm3": 10.43, "volume_Å3_per_atom": 20.87, "magnetic_order": "none", "formation_energy_with_spin_orbit_eV_per_atom": -0.731, "band_gap_with_spin_orbit_eV": 0.0, "states_at_fermi_level_with_spin_orbit_per_eV_per_atom": 0.33, "dimensions_of_bonding": 3, "is_polar": false, "nearest_neighbours_Å": {"Au–Ge": 2.54, "Au–Al": 2.6, "La–Ge": 3.32}, "neighbours": {"La": "6 Ge (4 at 3.32 and 2 at 3.54 Å), 8 Au (4 at 3.41 and 4 at 3.42 Å) and 2 Al at 3.54 Å [1 more Ge at 4.05 Å]", "Au1 and Au2": "4 Ge at 2.64 Å, 4 Au at 3.12 Å and 4 La at 3.41 Å", "Au3": "3 Ge (1 at 2.54 and 2 at 2.60 Å), 2 Al at 2.60 Å and 4 La at 3.42 Å", "Al": "4 Au at 2.60 Å, 4 Ge at 3.12 Å and 4 La at 3.54 Å", "Ge1": "4 Au at 2.60 Å, 4 Al at 3.12 Å and 4 La at 3.54 Å", "Ge2": "5 Au (1 at 2.54 and 4 at 2.64 Å) and 4 La at 3.32 Å"}, "lowest_mixture_of_other_formulas": [{"formula": "LaAu2Ge2", "space_group": "I4/mmm", "share_of_atoms": 0.5, "formation_energy_eV_per_atom": -0.643, "structure_is_by_analogy": true}, {"formula": "LaAu2AlGe", "space_group": "P4/nmm", "share_of_atoms": 0.5, "formation_energy_eV_per_atom": -0.786, "structure_is_from": "OQMD"}], "energy_above_that_mixture_meV_per_atom": 8}, "structure": {"cell": {"a": 4.412, "c": 10.72}, "sites": [["La", "2g", 0, 0.5, 0.2421], ["Au", "1a", 0, 0, 0], ["Au", "1b", 0.5, 0.5, 0], ["Au", "2g", 0, 0.5, 0.6276], ["Al", "1c", 0.5, 0.5, 0.5], ["Ge", "1d", 0, 0, 0.5], ["Ge", "2g", 0, 0.5, 0.8644]], "relaxed_in": "r²SCAN", "before_relaxation": {"source": "a calculated one from the Alexandria database", "space_group": "P-4m2", "cell": {"a": 4.452, "c": 10.765}, "sites": [["La", "2g", 0, 0.5, 0.2424], ["Au", "1a", 0, 0, 0], ["Au", "1b", 0.5, 0.5, 0], ["Au", "2g", 0, 0.5, 0.6278], ["Al", "1c", 0.5, 0.5, 0.5], ["Ge", "1d", 0, 0, 0.5], ["Ge", "2g", 0, 0.5, 0.8643]]}}, "notes_on_the_results": {"notes": ["No lower state came from starting with parallel or opposed spins."]}, "run_times": {"relaxation_and_ground_state": ["The learned potential PET-MAD, first guess at the structure, which DFT may not use (10 atoms): 14 s on 4 vCPUs (Intel Xeon).", "Our DFT code, r²SCAN single point, 9 runs: from 11 s (10 atoms, 144 k-points, light settings) to 53 s (20 atoms, 72 k-points, spin-polarised, light settings) on 4 vCPUs (AMD EPYC), summing to 4.6 min.", "Our DFT code, r²SCAN single point, 2 runs (20 atoms, 72 k-points, spin-polarised, light settings): 25 to 26 s each on 16 vCPUs (AMD EPYC).", "Our DFT code, r²SCAN relaxation (10 atoms, 196 k-points, 5 steps): 16 s on 16 vCPUs (AMD EPYC).", "Our DFT code, r²SCAN single point with band energies (10 atoms, 256 k-points, bands at 121 k-points): 20 s on 16 vCPUs (AMD EPYC).", "Our DFT code, r²SCAN single point with density of states (10 atoms, 147 k-points, 1,176-point k-mesh for the density of states): 17 s on 16 vCPUs (AMD EPYC).", "Our DFT code, r²SCAN+SOC single point with density of states (10 atoms, 147 k-points, 1,176-point k-mesh for the density of states): 41 s on 16 vCPUs (AMD EPYC).", "Together these used 58 vCPU-minutes."]}}